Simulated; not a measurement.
{"material": "Si₀.₅₉₃₇₅Ge₀.₄₀₆₂₅/Si₀.₀₃₁₂₅Ge₀.₈₄₃₇₅Sn₀.₁₂₅ on Ge(110)", "family": "junctions of silicon, germanium and tin", "design": {"substrate": "Ge", "face": "110", "first": "Si0.59375Ge0.40625", "second": "Si0.03125Ge0.84375Sn0.125"}, "junction": "Si₀.₅₉₃₇₅Ge₀.₄₀₆₂₅/Si₀.₀₃₁₂₅Ge₀.₈₄₃₇₅Sn₀.₁₂₅ on Ge(110)", "substrate": "Ge", "face": "110", "method": "VASP. Each layer is strained to the substrate's lattice and relaxed in r²SCAN+rVV10. Its band edges are HSE06's, plus the shift that spin–orbit coupling gives the valence edge in r²SCAN. A superlattice of the two, relaxed in r²SCAN, lines them up. An alloy's conduction edge is the centre of its lowest unfolded valley. Its valence edge comes from the centre of its cell's three top levels, split again by the standard three-band formula, with its parents' calculated splitting under this strain and the cell's own strength of spin–orbit coupling.", "check_against_measurements": {"summary": "Against 19 measured junctions on (001), the barrier for holes missed by 0.10 eV on average, which passed narrowly. Most were measured by only one laboratory each, 17 have pure silicon as one side, and only three differ in tin, by up to 10%. The four barriers for electrons all join silicon to alloys with at most 35% germanium, so those in germanium-rich or tin alloys are unchecked, as are junctions of germanium with its tin alloys, the (110) face and the gaps.", "properties": {"barrier for holes": {"bar": "met", "least_change_taken_as_resolved": "0.2 eV"}, "barrier for electrons": {"bar": "missed, with only four measured junctions against the six needed, though those were 0.05 eV off on average", "least_change_taken_as_resolved": "0.2 eV"}}}, "limits": "The atoms are at rest and the interfaces abrupt. Each layer is taken as coherent and uniform, whether or not it could be grown so. This method's gaps are mostly too small, by up to about 0.3 eV in cubic III–V compounds, 0.5 in cubic II–VI ones and 0.9 in ZnO, so it can close a narrow gap that is really open. Against the centre of the top levels in cells of 256 atoms, in r²SCAN without spin–orbit coupling, an alloy's valence edge was mostly within 0.04 eV, but up to 0.12 too low in alloys of very unlike anions, whose highest, partly localised level lay up to 0.18 above it. The small cell also mixes the valleys, so the conduction edge can lie 0.3 eV above the cell's lowest level, and is then uncertain by about 0.1.", "definition": "A barrier is the step in energy that a carrier meets in passing from the first layer into the second, as the mean of the superlattice's two interfaces. For electrons it is the second layer's conduction edge less the first's, and for holes the first layer's valence edge less the second's.", "barriers_eV": {"HSE06": {"electrons": 0.03, "holes": -0.502}, "HSE06 with spin–orbit coupling": {"electrons": 0.03, "holes": -0.592}}, "alignment_as_calculated": "of type II, with electrons in the first layer and holes in the second, whose edges lie 0.28 eV apart, though its smaller barrier is near enough to zero for the method's error to change the type", "first_layer": {"material": "Si0.59375Ge0.40625", "cell": "one special quasirandom structure of 32 atoms", "unstrained_a_by_Vegards_law_A": 5.521, "mean_strain_in_plane_percent": 2.34, "strain_along_growth_axis_percent": -1.15, "mean_tensile_stress_in_plane_GPa": 4.8, "mean_bond_lengths_A": {"Ge–Ge": 2.468, "Si–Ge": 2.425, "Si–Si": 2.389}, "band_gap_eV": {"HSE06": 0.884, "HSE06 with spin–orbit coupling": 0.87}, "HSE06_valleys_above_conduction_edge_eV": {"Δ": [0.0, 0.0, 0.03], "X": [0.11, 0.11, 0.01], "L": [0.19, 0.2, 0.55, 0.54], "Γ": [1.2]}, "splitting_of_top_two_valence_bands_from_its_parents_under_this_strain_eV": 0.249, "small_cells_own_highest_level_above_the_valence_edge_eV": 0.001, "structure_before_relaxing": {"cell_A": [[7.99, 0.0, 0.0], [0.0, 11.3, 0.0], [0.0, 0.0, 7.7]], "symbols": ["Ge", "Si", "Si", "Si", "Ge", "Si", "Ge", "Si", "Ge", "Ge", "Si", "Si", "Si", "Ge", "Ge", "Ge", "Ge", "Si", "Si", "Si", "Si", "Si", "Si", "Ge", "Si", "Si", "Si", "Ge", "Si", "Ge", "Ge", "Si"], "positions_A": [[0.0, 0.0, 0.963], [0.0, 1.412, 2.888], [1.998, 2.825, 2.888], [1.998, 4.238, 0.963], [0.0, 0.0, 4.813], [0.0, 1.412, 6.738], [1.998, 2.825, 6.738], [1.998, 4.238, 4.813], [0.0, 5.65, 0.963], [0.0, 7.062, 2.888], [1.998, 8.475, 2.888], [1.998, 9.888, 0.963], [0.0, 5.65, 4.813], [0.0, 7.062, 6.738], [1.998, 8.475, 6.738], [1.998, 9.888, 4.813], [3.995, 0.0, 0.963], [3.995, 1.412, 2.888], [5.993, 2.825, 2.888], [5.993, 4.238, 0.963], [3.995, 0.0, 4.813], [3.995, 1.412, 6.738], [5.993, 2.825, 6.738], [5.993, 4.238, 4.813], [3.995, 5.65, 0.963], [3.995, 7.062, 2.888], [5.993, 8.475, 2.888], [5.993, 9.888, 0.963], [3.995, 5.65, 4.813], [3.995, 7.062, 6.738], [5.993, 8.475, 6.738], [5.993, 9.888, 4.813]]}, "structure_after_relaxing": {"cell_A": [[7.99, 0.0, 0.0], [0.0, 11.3, 0.0], [0.0, 0.0, 7.718]], "symbols": ["Ge", "Si", "Si", "Si", "Ge", "Si", "Ge", "Si", "Ge", "Ge", "Si", "Si", "Si", "Ge", "Ge", "Ge", "Ge", "Si", "Si", "Si", "Si", "Si", "Si", "Ge", "Si", "Si", "Si", "Ge", "Si", "Ge", "Ge", "Si"], "positions_A": [[0.028, 0.016, 0.981], [0.003, 1.481, 2.891], [2.006, 2.821, 2.906], [2.031, 4.228, 0.998], [-0.033, 0.023, 4.807], [-0.022, 1.448, 6.757], [2.01, 2.825, 6.74], [2.001, 4.26, 4.789], [-0.007, 5.581, 0.98], [0.001, 7.094, 2.92], [2.031, 8.463, 2.875], [2.003, 9.893, 0.995], [0.027, 5.611, 4.808], [0.005, 7.038, 6.727], [2.006, 8.479, 6.776], [2.033, 9.925, 4.794], [3.968, 0.021, 0.977], [3.994, 1.455, 2.919], [5.986, 2.799, 2.874], [5.959, 4.207, 0.975], [4.026, 0.029, 4.811], [4.019, 1.422, 6.728], [5.982, 2.805, 6.774], [5.99, 4.24, 4.814], [4.001, 5.605, 1.004], [3.994, 7.062, 2.891], [5.958, 8.455, 2.926], [5.988, 9.89, 0.998], [3.969, 5.629, 4.786], [3.99, 7.01, 6.758], [5.982, 8.471, 6.719], [5.957, 9.914, 4.789]]}}, "second_layer": {"material": "Si0.03125Ge0.84375Sn0.125", "cell": "one special quasirandom structure of 32 atoms", "unstrained_a_by_Vegards_law_A": 5.754, "mean_strain_in_plane_percent": -1.81, "strain_along_growth_axis_percent": 1.09, "mean_tensile_stress_in_plane_GPa": -3.1, "mean_bond_lengths_A": {"Ge–Ge": 2.443, "Ge–Sn": 2.57, "Si–Ge": 2.412, "Sn–Sn": 2.684}, "band_gap_eV": {"HSE06": 0.412, "HSE06 with spin–orbit coupling": 0.308}, "HSE06_valleys_above_conduction_edge_eV": {"L": [0.34, 0.37, 0.0, 0.01], "Γ": [0.17], "Δ": [0.45, 0.45, 0.21], "X": [0.58, 0.53, 0.26]}, "splitting_of_top_two_valence_bands_from_its_parents_under_this_strain_eV": 0.123, "small_cells_own_highest_level_above_the_valence_edge_eV": 0.017, "structure_before_relaxing": {"cell_A": [[7.99, 0.0, 0.0], [0.0, 11.3, 0.0], [0.0, 0.0, 8.227]], "symbols": ["Ge", "Ge", "Ge", "Ge", "Ge", "Ge", "Ge", "Ge", "Ge", "Ge", "Ge", "Ge", "Ge", "Sn", "Sn", "Ge", "Ge", "Ge", "Ge", "Sn", "Ge", "Ge", "Ge", "Ge", "Ge", "Ge", "Ge", "Sn", "Ge", "Ge", "Ge", "Si"], "positions_A": [[0.0, 0.0, 1.028], [0.0, 1.412, 3.085], [1.998, 2.825, 3.085], [1.998, 4.238, 1.028], [0.0, 0.0, 5.142], [0.0, 1.412, 7.199], [1.998, 2.825, 7.199], [1.998, 4.238, 5.142], [0.0, 5.65, 1.028], [0.0, 7.062, 3.085], [1.998, 8.475, 3.085], [1.998, 9.888, 1.028], [0.0, 5.65, 5.142], [0.0, 7.062, 7.199], [1.998, 8.475, 7.199], [1.998, 9.888, 5.142], [3.995, 0.0, 1.028], [3.995, 1.412, 3.085], [5.993, 2.825, 3.085], [5.993, 4.238, 1.028], [3.995, 0.0, 5.142], [3.995, 1.412, 7.199], [5.993, 2.825, 7.199], [5.993, 4.238, 5.142], [3.995, 5.65, 1.028], [3.995, 7.062, 3.085], [5.993, 8.475, 3.085], [5.993, 9.888, 1.028], [3.995, 5.65, 5.142], [3.995, 7.062, 7.199], [5.993, 8.475, 7.199], [5.993, 9.888, 5.142]]}, "structure_after_relaxing": {"cell_A": [[7.99, 0.0, 0.0], [0.0, 11.3, 0.0], [0.0, 0.0, 8.226]], "symbols": ["Ge", "Ge", "Ge", "Ge", "Ge", "Ge", "Ge", "Ge", "Ge", "Ge", "Ge", "Ge", "Ge", "Sn", "Sn", "Ge", "Ge", "Ge", "Ge", "Sn", "Ge", "Ge", "Ge", "Ge", "Ge", "Ge", "Ge", "Sn", "Ge", "Ge", "Ge", "Si"], "positions_A": [[0.059, 0.111, 1.045], [0.011, 1.421, 3.117], [2.019, 2.829, 3.102], [2.023, 4.217, 1.046], [-0.028, -0.012, 5.12], [0.029, 1.395, 7.161], [1.999, 2.853, 7.177], [2.015, 4.195, 5.122], [0.076, 5.648, 1.149], [0.027, 7.058, 3.133], [2.001, 8.512, 3.11], [2.01, 9.991, 1.149], [0.005, 5.534, 5.04], [-0.057, 6.968, 7.17], [2.067, 8.608, 7.201], [2.006, 9.972, 5.042], [3.935, 0.131, 1.056], [3.987, 1.413, 3.118], [5.978, 2.743, 3.174], [5.983, 4.175, 1.054], [4.017, 0.006, 5.107], [3.97, 1.398, 7.161], [5.996, 2.76, 7.105], [5.975, 4.179, 5.108], [3.94, 5.727, 1.037], [3.972, 7.061, 3.117], [5.993, 8.434, 3.2], [5.979, 9.877, 1.033], [3.988, 5.615, 5.122], [4.033, 6.99, 7.155], [5.901, 8.501, 7.064], [5.974, 9.892, 5.119]]}}, "superlattice_before_relaxing": {"cell_A": [[7.99, 0.0, 0.0], [0.0, 11.3, 0.0], [0.0, 0.0, 31.887]], "symbols": ["Ge", "Si", "Si", "Si", "Ge", "Si", "Ge", "Si", "Ge", "Ge", "Si", "Si", "Si", "Ge", "Ge", "Ge", "Ge", "Si", "Si", "Si", "Si", "Si", "Si", "Ge", "Si", "Si", "Si", "Ge", "Si", "Ge", "Ge", "Si", "Ge", "Si", "Si", "Si", "Ge", "Si", "Ge", "Si", "Ge", "Ge", "Si", "Si", "Si", "Ge", "Ge", "Ge", "Ge", "Si", "Si", "Si", "Si", "Si", "Si", "Ge", "Si", "Si", "Si", "Ge", "Si", "Ge", "Ge", "Si", "Ge", "Ge", "Ge", "Ge", "Ge", "Ge", "Ge", "Ge", "Ge", "Ge", "Ge", "Ge", "Ge", "Sn", "Sn", "Ge", "Ge", "Ge", "Ge", "Sn", "Ge", "Ge", "Ge", "Ge", "Ge", "Ge", "Ge", "Sn", "Ge", "Ge", "Ge", "Si", "Ge", "Ge", "Ge", "Ge", "Ge", "Ge", "Ge", "Ge", "Ge", "Ge", "Ge", "Ge", "Ge", "Sn", "Sn", "Ge", "Ge", "Ge", "Ge", "Sn", "Ge", "Ge", "Ge", "Ge", "Ge", "Ge", "Ge", "Sn", "Ge", "Ge", "Ge", "Si"], "positions_A": [[0.028, 0.016, 0.981], [0.003, 1.481, 2.891], [2.006, 2.821, 2.906], [2.031, 4.228, 0.998], [7.958, 0.023, 4.807], [7.969, 1.448, 6.757], [2.01, 2.825, 6.74], [2.001, 4.26, 4.789], [7.983, 5.581, 0.98], [0.001, 7.094, 2.92], [2.031, 8.463, 2.875], [2.003, 9.893, 0.995], [0.027, 5.611, 4.808], [0.005, 7.038, 6.727], [2.006, 8.479, 6.776], [2.033, 9.925, 4.794], [3.968, 0.021, 0.977], [3.994, 1.455, 2.919], [5.986, 2.799, 2.874], [5.959, 4.207, 0.975], [4.026, 0.029, 4.811], [4.019, 1.422, 6.728], [5.982, 2.805, 6.774], [5.99, 4.24, 4.814], [4.001, 5.605, 1.004], [3.994, 7.062, 2.891], [5.958, 8.455, 2.926], [5.988, 9.89, 0.998], [3.969, 5.629, 4.786], [3.99, 7.01, 6.758], [5.982, 8.471, 6.719], [5.957, 9.914, 4.789], [0.028, 0.016, 8.699], [0.003, 1.481, 10.609], [2.006, 2.821, 10.624], [2.031, 4.228, 8.716], [7.958, 0.023, 12.525], [7.969, 1.448, 14.475], [2.01, 2.825, 14.458], [2.001, 4.26, 12.507], [7.983, 5.581, 8.698], [0.001, 7.094, 10.638], [2.031, 8.463, 10.593], [2.003, 9.893, 8.713], [0.027, 5.611, 12.526], [0.005, 7.038, 14.445], [2.006, 8.479, 14.494], [2.033, 9.925, 12.512], [3.968, 0.021, 8.695], [3.994, 1.455, 10.637], [5.986, 2.799, 10.592], [5.959, 4.207, 8.693], [4.026, 0.029, 12.529], [4.019, 1.422, 14.446], [5.982, 2.805, 14.492], [5.99, 4.24, 12.532], [4.001, 5.605, 8.722], [3.994, 7.062, 10.609], [5.958, 8.455, 10.644], [5.988, 9.89, 8.716], [3.969, 5.629, 12.504], [3.99, 7.01, 14.476], [5.982, 8.471, 14.437], [5.957, 9.914, 12.507], [0.059, 0.111, 16.48], [0.011, 1.421, 18.553], [2.019, 2.829, 18.538], [2.023, 4.217, 16.482], [7.963, 11.288, 20.556], [0.029, 1.395, 22.597], [1.999, 2.853, 22.613], [2.015, 4.195, 20.558], [0.076, 5.648, 16.585], [0.027, 7.058, 18.569], [2.001, 8.512, 18.546], [2.01, 9.991, 16.585], [0.005, 5.534, 20.476], [7.933, 6.968, 22.606], [2.067, 8.608, 22.637], [2.006, 9.972, 20.478], [3.935, 0.131, 16.492], [3.987, 1.413, 18.554], [5.978, 2.743, 18.61], [5.983, 4.175, 16.49], [4.017, 0.006, 20.543], [3.97, 1.398, 22.597], [5.996, 2.76, 22.541], [5.975, 4.179, 20.544], [3.94, 5.727, 16.473], [3.972, 7.061, 18.552], [5.993, 8.434, 18.636], [5.979, 9.877, 16.469], [3.988, 5.615, 20.558], [4.033, 6.99, 22.591], [5.901, 8.501, 22.5], [5.974, 9.892, 20.555], [0.059, 0.111, 24.706], [0.011, 1.421, 26.779], [2.019, 2.829, 26.764], [2.023, 4.217, 24.708], [7.963, 11.288, 28.782], [0.029, 1.395, 30.823], [1.999, 2.853, 30.839], [2.015, 4.195, 28.784], [0.076, 5.648, 24.811], [0.027, 7.058, 26.795], [2.001, 8.512, 26.772], [2.01, 9.991, 24.81], [0.005, 5.534, 28.702], [7.933, 6.968, 30.832], [2.067, 8.608, 30.862], [2.006, 9.972, 28.703], [3.935, 0.131, 24.718], [3.987, 1.413, 26.779], [5.978, 2.743, 26.835], [5.983, 4.175, 24.715], [4.017, 0.006, 28.768], [3.97, 1.398, 30.823], [5.996, 2.76, 30.766], [5.975, 4.179, 28.77], [3.94, 5.727, 24.699], [3.972, 7.061, 26.778], [5.993, 8.434, 26.861], [5.979, 9.877, 24.695], [3.988, 5.615, 28.783], [4.033, 6.99, 30.817], [5.901, 8.501, 30.725], [5.974, 9.892, 28.78]]}, "superlattice_after_relaxing": {"cell_A": [[7.99, 0.0, 0.0], [0.0, 11.3, 0.0], [0.0, 0.0, 31.887]], "symbols": ["Ge", "Si", "Si", "Si", "Ge", "Si", "Ge", "Si", "Ge", "Ge", "Si", "Si", "Si", "Ge", "Ge", "Ge", "Ge", "Si", "Si", "Si", "Si", "Si", "Si", "Ge", "Si", "Si", "Si", "Ge", "Si", "Ge", "Ge", "Si", "Ge", "Si", "Si", "Si", "Ge", "Si", "Ge", "Si", "Ge", "Ge", "Si", "Si", "Si", "Ge", "Ge", "Ge", "Ge", "Si", "Si", "Si", "Si", "Si", "Si", "Ge", "Si", "Si", "Si", "Ge", "Si", "Ge", "Ge", "Si", "Ge", "Ge", "Ge", "Ge", "Ge", "Ge", "Ge", "Ge", "Ge", "Ge", "Ge", "Ge", "Ge", "Sn", "Sn", "Ge", "Ge", "Ge", "Ge", "Sn", "Ge", "Ge", "Ge", "Ge", "Ge", "Ge", "Ge", "Sn", "Ge", "Ge", "Ge", "Si", "Ge", "Ge", "Ge", "Ge", "Ge", "Ge", "Ge", "Ge", "Ge", "Ge", "Ge", "Ge", "Ge", "Sn", "Sn", "Ge", "Ge", "Ge", "Ge", "Sn", "Ge", "Ge", "Ge", "Ge", "Ge", "Ge", "Ge", "Sn", "Ge", "Ge", "Ge", "Si"], "positions_A": [[0.01, 0.016, 0.982], [-0.004, 1.491, 2.881], [2.015, 2.814, 2.891], [2.048, 4.203, 0.967], [7.96, 0.016, 4.793], [7.967, 1.442, 6.746], [2.01, 2.818, 6.726], [2.0, 4.259, 4.773], [7.974, 5.484, 1.06], [0.005, 7.086, 2.924], [2.034, 8.458, 2.887], [2.017, 9.98, 1.093], [0.031, 5.615, 4.819], [0.006, 7.034, 6.74], [2.004, 8.474, 6.788], [2.031, 9.91, 4.808], [3.983, 0.055, 1.012], [4.0, 1.465, 2.951], [5.977, 2.788, 2.901], [5.946, 4.177, 1.012], [4.024, 0.01, 4.816], [4.02, 1.415, 6.725], [5.982, 2.799, 6.761], [5.993, 4.25, 4.815], [4.02, 5.593, 0.972], [3.993, 7.055, 2.866], [5.957, 8.44, 2.896], [5.967, 9.897, 0.978], [3.966, 5.627, 4.77], [3.986, 7.006, 6.746], [5.983, 8.464, 6.7], [5.96, 9.903, 4.764], [0.026, 0.012, 8.695], [-0.003, 1.479, 10.608], [2.005, 2.808, 10.615], [2.03, 4.219, 8.707], [7.964, 0.01, 12.523], [7.994, 1.442, 14.469], [2.003, 2.843, 14.449], [2.001, 4.254, 12.49], [7.981, 5.571, 8.704], [-0.006, 7.085, 10.647], [2.03, 8.444, 10.585], [2.002, 9.889, 8.718], [0.033, 5.591, 12.532], [0.038, 7.05, 14.43], [1.998, 8.518, 14.455], [2.031, 9.933, 12.475], [3.968, 0.016, 8.695], [3.998, 1.451, 10.638], [5.983, 2.799, 10.566], [5.956, 4.2, 8.673], [4.017, 0.019, 12.529], [3.99, 1.421, 14.442], [5.986, 2.716, 14.384], [5.987, 4.231, 12.503], [4.001, 5.595, 8.711], [3.996, 7.051, 10.604], [5.955, 8.452, 10.626], [5.986, 9.883, 8.696], [3.959, 5.615, 12.503], [3.953, 7.044, 14.444], [5.987, 8.409, 14.364], [5.956, 9.911, 12.488], [0.077, 0.116, 16.479], [0.013, 1.413, 18.562], [2.007, 2.835, 18.55], [1.996, 4.241, 16.51], [7.96, 11.295, 20.571], [0.029, 1.401, 22.608], [1.999, 2.86, 22.629], [2.017, 4.195, 20.572], [0.079, 5.744, 16.487], [0.022, 7.065, 18.543], [1.996, 8.522, 18.519], [1.991, 9.909, 16.475], [0.003, 5.53, 20.446], [7.931, 6.967, 22.581], [2.065, 8.615, 22.621], [2.008, 9.985, 20.455], [3.916, 0.095, 16.45], [3.978, 1.406, 18.513], [5.981, 2.754, 18.573], [5.996, 4.218, 16.454], [4.019, 0.026, 20.532], [3.971, 1.406, 22.595], [5.997, 2.77, 22.552], [5.972, 4.169, 20.537], [3.916, 5.735, 16.516], [3.97, 7.07, 18.582], [5.992, 8.447, 18.668], [5.997, 9.877, 16.499], [3.99, 5.618, 20.576], [4.032, 6.993, 22.607], [5.9, 8.507, 22.521], [5.971, 9.902, 20.58], [0.061, 0.117, 24.713], [0.017, 1.422, 26.787], [2.02, 2.841, 26.779], [2.024, 4.224, 24.72], [7.957, 11.298, 28.793], [-0.002, 1.405, 30.83], [2.006, 2.833, 30.849], [2.019, 4.203, 28.805], [0.077, 5.66, 24.797], [0.033, 7.068, 26.783], [2.003, 8.532, 26.781], [2.013, 9.997, 24.805], [0.005, 5.552, 28.69], [7.901, 6.961, 30.835], [2.086, 8.552, 30.891], [2.009, 9.964, 28.744], [3.94, 0.137, 24.715], [3.985, 1.415, 26.782], [5.98, 2.742, 26.872], [5.985, 4.178, 24.74], [4.026, 0.013, 28.774], [4.001, 1.4, 30.826], [5.99, 2.846, 30.881], [5.982, 4.187, 28.81], [3.941, 5.734, 24.715], [3.971, 7.07, 26.791], [5.995, 8.437, 26.892], [5.983, 9.879, 24.721], [4.002, 5.63, 28.793], [4.085, 6.952, 30.861], [5.904, 8.564, 30.815], [5.974, 9.893, 28.813]]}, "run_times": ["r²SCAN+rVV10 relaxation of a strained layer in VASP, 2 runs (32 atoms): 989 to 2,357 s each on 16 vCPUs (AMD EPYC).", "r²SCAN and HSE06 levels of a strained layer in VASP, 2 runs (32 atoms): 1,545 to 3,689 s each on 16 vCPUs (AMD EPYC).", "r²SCAN levels of a strained layer, without and with spin–orbit coupling, in VASP, 2 runs (32 atoms): 720 to 1,298 s each on 16 vCPUs (AMD EPYC).", "r²SCAN relaxation of the superlattice in VASP (128 atoms): 3,538 s on 60 vCPUs (AMD EPYC)."]}